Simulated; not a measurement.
{"material": "amorphous Si₅₈Nb₃₀Zr₇Ti₅ oxide", "nominal_atomic_percent": {"Nb": 9.52, "O": 68.25, "Si": 18.41, "Ti": 1.59, "Zr": 2.22}, "how_its_cells_were_made": "The learned potential PET-MAD-S 1.6 cooled 6 melts of about 101 atoms (starting temperature 3600 to 4400 K) at 80 to 96 K/ps, with its pressure corrected to DFT's, to 45% of their starting temperature, and then to 300 K in a few ps. VASP, in r²SCAN+rVV10 without spin, then relaxed each glass's atoms and volume at 0 K. Springs kept the hot anions from pairing. So fast a quench leaves more disorder than a real glass has, and the composition may really crystallise or unmix.", "cell": "Number 3 of 6. One cell's values scatter about the glass's.", "atoms_in_the_cell": {"Nb": 10, "O": 69, "Si": 18, "Ti": 2, "Zr": 2}, "structure": {"method": "A learned potential's quench, last relaxed in r²SCAN+rVV10 by our DFT code.", "cubic_cell_side_angstrom": 11.298, "positions_angstrom": {"Nb": [[8.63, 10.16, 1.68], [4.61, 8.31, 8.28], [8.72, 7.35, 4.99], [0.93, 7.63, 11.18], [5.83, 8.41, 2.22], [2.91, 8.47, 4.02], [0.34, 5.49, 6.32], [10.6, 4.94, 3.49], [6.24, 9.94, 5.46], [5.23, 6.33, 5.2]], "O": [[8.69, 0.61, 2.4], [3.62, 2.6, 6.53], [5.62, 11.07, 4.04], [1.79, 2.34, 8.41], [8.0, 1.69, 8.22], [9.83, 5.02, 1.49], [2.82, 8.92, 8.27], [7.49, 10.65, 8.72], [5.14, 9.65, 6.87], [5.26, 7.03, 6.88], [1.77, 9.21, 0.45], [5.96, 9.96, 0.99], [10.99, 5.3, 8.1], [8.45, 8.46, 0.53], [4.42, 5.09, 11.1], [2.41, 2.49, 1.96], [5.82, 0.85, 10.65], [0.46, 1.39, 6.33], [1.12, 8.59, 3.35], [7.94, 5.76, 11.17], [0.39, 6.17, 4.42], [3.48, 4.92, 2.19], [9.53, 10.96, 7.12], [8.37, 10.88, 11.18], [3.46, 6.69, 4.51], [0.85, 7.66, 9.33], [9.56, 1.32, 4.79], [9.87, 9.45, 9.31], [2.63, 3.76, 4.32], [9.64, 6.47, 6.21], [4.0, 6.67, 9.1], [6.18, 5.14, 9.2], [5.75, 8.83, 9.55], [3.77, 4.08, 8.72], [2.89, 9.45, 5.4], [10.02, 8.65, 4.56], [7.02, 6.33, 4.72], [7.93, 7.19, 9.04], [0.38, 9.45, 7.41], [0.61, 1.78, 3.68], [1.56, 11.3, 1.98], [9.45, 3.15, 2.89], [10.75, 4.04, 10.48], [0.07, 0.36, 8.79], [1.85, 4.45, 6.82], [3.66, 11.1, 0.39], [7.16, 0.14, 6.15], [10.64, 4.13, 5.23], [10.49, 2.76, 8.19], [5.51, 1.14, 1.88], [0.15, 10.75, 4.56], [9.25, 6.43, 3.28], [10.64, 7.26, 0.62], [11.23, 1.93, 1.1], [1.32, 7.13, 6.76], [6.97, 7.04, 2.01], [8.57, 2.54, 0.01], [7.15, 2.03, 3.82], [8.65, 4.55, 8.93], [4.42, 7.27, 1.46], [4.96, 4.49, 5.34], [2.18, 6.35, 0.42], [4.6, 2.15, 4.12], [5.29, 8.35, 4.11], [7.58, 8.71, 5.81], [0.85, 4.45, 2.48], [10.38, 9.77, 2.24], [3.55, 9.56, 2.46], [7.54, 9.37, 2.99]], "Si": [[1.1, 1.54, 2.14], [3.67, 5.92, 0.95], [8.73, 1.83, 3.49], [0.38, 1.71, 7.92], [11.09, 9.46, 3.69], [3.95, 3.23, 5.09], [10.22, 4.16, 8.96], [2.63, 10.29, 1.33], [11.16, 1.01, 4.89], [2.76, 3.39, 7.66], [5.23, 0.12, 0.65], [7.68, 5.68, 9.55], [8.06, 0.26, 7.48], [10.6, 10.35, 8.19], [1.37, 8.28, 7.89], [4.6, 5.22, 9.49], [5.76, 1.28, 3.46], [2.36, 3.91, 2.74]], "Ti": [[10.03, 3.29, 0.72], [8.79, 6.58, 1.23]], "Zr": [[7.99, 9.02, 9.86], [7.68, 1.19, 10.14]]}}, "density": {"method": "The volume that VASP's r²SCAN+rVV10 gave after the learned potential's quench.", "known_error": "It was 4% from the measured density (root mean square) in 45 oxide glasses and dense films.", "g_per_cm3": 3.24}, "thermal_conductivity": {"method": "Calculated by the harmonic theory of Allen and Feldman, in r²SCAN+rVV10 without spin, by our plane-wave PAW DFT code. That relaxed the cell's atoms again at its volume, to 0.003 eV/Å, and found its force constants by perturbation theory, at 500 eV and Γ. They were interpolated to 4×4×4 wavevectors, with the long-ranged forces of the Born charges. A mode's diffusivity sums its couplings to the others by the heat flux, and we gave that sum's delta function a Gaussian's standard deviation of 1.3 meV, which is four spacings of the lower half of the modes. The modes have Bose–Einstein statistics, and the structure is frozen at every temperature. Anharmonicity, the long free paths of sound waves, any electrons' heat and a film's interfaces are left out.", "known_error": "It usually reads low, and it failed its check on films. For about 55 bulk oxide glasses at room temperature, it gave a median 0.8 of the measured value, and 0.65 to 1.1 for eight in ten. About a quarter of those were measured as diffusivities, which we multiplied by our own heat capacities. For 19 oxide and nitride films the median was 0.8 too, but that range was 0.5 to 1.6, and it predicted the changes between one laboratory's films no better than assuming none. In–Zn and In–Ga–Zn oxides read 0.45 to 0.75, and no oxide of Hf or Zr could be checked. Other temperatures are nearly unchecked, and the cold values can be much lower still, as Si₃N₄'s was at 100 K.", "at_300_k_w_per_m_k": 0.798, "along_x_y_and_z_at_300_k_w_per_m_k": [0.901, 0.785, 0.709], "by_temperature_w_per_m_k": {"100 K": 0.42, "150 K": 0.57, "200 K": 0.672, "250 K": 0.744, "300 K": 0.798, "400 K": 0.872, "500 K": 0.918, "600 K": 0.948}}, "dielectric_response": {"method": "Perturbation theory in r²SCAN+rVV10 by our DFT code, on a shifted 2×2×2 mesh, with the ions' part from the harmonic modes at Γ. One soft mode can dominate that part in a cell.", "known_error": "These weren't themselves checked against measurements. In 356 oxide cells both constants were a median 2% above those of a method in VASP, whose static constant erred by about 25% against measured oxides. That one was 1.6 to 1.8 times too high for five of nine films with much La or Zr, and only 0.4 to 0.6 of the four highest measured constants, those of Nb₂O₅, SrTa₂O₆, LaLuO₃ and a bismuth borate.", "electronic_dielectric_constant": 3.11, "static_dielectric_constant": 8.31, "mean_born_charges_e": {"Nb": 5.08, "O": -1.97, "Si": 3.67, "Ti": 4.9, "Zr": 4.57}}, "run_times": ["r²SCAN+rVV10 relaxation, perturbation theory with a field and Allen–Feldman sums in our DFT code (101 atoms): 529 s on 16 vCPUs (AMD EPYC)."]}